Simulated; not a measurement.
{"formula": "LaY5Mg6", "space_group": "Cmmm", "property": "relaxed structure and formation energy", "method": {"name": "r²SCAN", "program": "dft", "known_error": "On alloys and other crystals with few anions or none in our tests, it missed measured formation enthalpies by 0.05 eV per atom and volumes by 1.5% on average. Its competing phases and elements may have used any of our builds. Put on one zero, their energies agreed within 0.13 meV per atom in nine of ten, but about one magnetic run in fifty ended in another state."}, "notes": ["A learned potential took the relaxation's first steps, and DFT finished it. No distortion of lower symmetry was looked for, except any that an order of spins or orbitals brings, so the crystal may be unstable against one.", "The hull is built from a list of measured and predicted phases of these elements, in the same method. Most of those were relaxed by a learned potential and then loosely by DFT, which in a few left the potential's cell as it was.", "In our tests the cohesive energies of 22 transition metals missed by 0.4 eV per atom on average, and a compound carries its elements' errors in proportion.", "The states at the Fermi level are averaged over about 0.1 eV.", "A label such as Y1 counts that element's sites, in the structure's order.", "The formation energy is relative to double hcp La, hcp Y (ferromagnetic in r²SCAN, unlike the real metal; the moments lower that metal by about 40 meV per Y atom) and hcp Mg.", "Our list of phases has no other structure of this formula, so none was compared."], "caution": "Some of these results are doubtful; see the notes after them.", "structure": {"cell": {"a": 5.427, "b": 16.284, "c": 7.693}, "sites": [["La", "2a", 0, 0, 0], ["Y", "2d", 0, 0, 0.5], ["Y", "4i", 0, 0.3318, 0], ["Y", "4j", 0, 0.3364, 0.5], ["Mg", "4l", 0, 0.5, 0.255], ["Mg", "8n", 0, 0.1694, 0.2559]], "relaxed_in": "r²SCAN", "before_relaxation": {"source": "a calculated one from the Alexandria database", "space_group": "Cmmm", "cell": {"a": 5.415, "b": 16.248, "c": 7.647}, "sites": [["La", "2a", 0, 0, 0], ["Y", "2d", 0, 0, 0.5], ["Y", "4i", 0, 0.3316, 0], ["Y", "4j", 0, 0.3358, 0.5], ["Mg", "4l", 0, 0.5, 0.2546], ["Mg", "8n", 0, 0.1689, 0.2553]]}}, "values": {"formation_energy_eV_per_atom": -0.108, "energy_above_hull_meV_per_atom": 6, "cohesive_energy_eV_per_atom": 3.01, "band_gap_eV": 0.0, "states_at_fermi_level_per_eV_per_atom": 1.11, "unenhanced_sommerfeld_coefficient_mJ_per_K2_per_mol_of_atoms": 2.62, "density_g_per_cm3": 3.56, "volume_Å3_per_atom": 28.33, "magnetic_order": "ferrimagnetic", "kind_of_order_is_decided_in_this_method": false, "net_moment_μB_per_formula_unit": 0.17, "dimensions_of_bonding": 3, "is_polar": false, "nearest_neighbours_Å": {"Y–Mg": 3.26, "La–Mg": 3.35}, "neighbours": {"La": "8 Mg (4 at 3.35 and 4 at 3.39 Å) and 6 Y (2 at 3.85 and 4 at 3.86 Å)", "Y1": "8 Mg (4 at 3.30 and 4 at 3.34 Å), 4 Y at 3.80 Å and 2 La at 3.85 Å", "Y2": "8 Mg (2 at 3.30, 4 at 3.35 and 2 at 3.37 Å), 4 Y (2 at 3.80 and 2 at 3.85 Å) and 2 La at 3.86 Å", "Y3": "8 Mg (2 at 3.26 and 6 at 3.30 Å) and 6 Y (2 at 3.80, 2 at 3.85 and 2 at 3.91 Å)", "Mg1": "6 Y (2 at 3.26, 2 at 3.30 and 2 at 3.37 Å) and 2 La at 3.35 Å", "Mg2": "7 Y (4 at 3.30, 1 at 3.34 and 2 at 3.35 Å) and 1 La at 3.39 Å"}, "shortest_distances_of_other_pairs_Å": {"Mg–Mg": 3.76}, "lowest_mixture_of_other_formulas": [{"formula": "YMg", "space_group": "Pm-3m", "share_of_atoms": 0.833, "formation_energy_eV_per_atom": -0.112, "structure_is_from": "the Materials Project"}, {"formula": "LaMg", "space_group": "Pm-3m", "share_of_atoms": 0.167, "formation_energy_eV_per_atom": -0.125, "structure_is_from": "the Materials Project"}], "energy_above_that_mixture_meV_per_atom": 6}, "notes_on_the_results": {"notes": ["The relaxed crystal is itself among the listed phases, one from Alexandria.", "The magnetic order is undecided, since the lowest states are too close to rank with confidence. DFT often gives a metal weak moments that the real one lacks, so this one's may not be real."]}, "run_times": {"relaxation_and_ground_state": ["The learned potential PET-MAD, first guess at the structure, which DFT may not use (12 atoms): 9 s on 4 vCPUs (Intel Xeon).", "r²SCAN single point, 2 runs (12 atoms): 13 s (120 k-points, light settings) and 26 s (24 k-points, spin-polarised) on 4 vCPUs (AMD EPYC).", "r²SCAN single point, 10 runs: from 9 s (12 atoms, 120 k-points, spin-polarised, light settings) to 28 s (12 atoms, 270 k-points, spin-polarised) on 16 vCPUs (AMD EPYC), summing to 2.5 min.", "r²SCAN relaxation (12 atoms, 144 k-points, spin-polarised, 4 steps): 30 s on 16 vCPUs (AMD EPYC).", "r²SCAN single point with band energies (12 atoms, 270 k-points, bands at 116 k-points, spin-polarised): 36 s on 16 vCPUs (AMD EPYC).", "Together these used 60 vCPU-minutes."]}}